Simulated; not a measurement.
{"formula": "La3AgSiS7", "space_group": "P6_3", "property": "dielectric response", "method": {"name": "r²SCAN perturbation theory, at 0 K", "program": "dft"}, "notes": ["The indices and the reflectance, at normal incidence, hold well below the gap and above the vibrations, and the polarisability is by Clausius and Mossotti's relation. A single permittivity is a mean over directions, and the single index and the reflectance follow from the mean electronic permittivity. The principal indices are listed lowest first, and the birefringence is their spread.", "Tensors have x along a and y in the plane of a and b, and a Born tensor is that of the atom at its site's listed position, with a row for each direction of the field. An element's sites are numbered in the structure's order.", "The listed frequencies are harmonic, at Γ and transverse, with each degenerate set given once. Stability away from Γ wasn't calculated.", "The static permittivity is for a cell that keeps its shape, so it leaves out any part from a piezoelectric strain.", "The remaining notes are on the crystal's structure and ground state.", "r²SCAN puts Cu's and Ag's filled d levels too high, so such a compound's gap is typically 0.6 to 1.1 eV too narrow, and can close."], "caution": "Some of these results are doubtful; see the notes after them.", "structure": {"cell": {"a": 10.497, "c": 5.817}, "sites": [["Ag", "2a", 0, 0, 0], ["La", "6c", 0.121, 0.3596, 0.0363], ["Si", "2b", "1/3", "2/3", 0.6251], ["S", "2b", "1/3", "2/3", 0.2638], ["S", "6c", 0.0868, 0.2637, 0.5243], ["S", "6c", 0.1194, 0.5935, 0.7659]], "relaxed_in": "r²SCAN", "starting_structure": "a measured one from the Crystallography Open Database"}, "values": {"static_permittivity": 15.2, "electronic_permittivity": 6.49, "ionic_permittivity": 8.67, "refractive_index": 2.55, "principal_refractive_indices": [2.539, 2.551, 2.551], "birefringence": 0.012, "reflectance_below_the_gap": 0.19, "electronic_polarisability_Å3_per_formula_unit": 42.8, "static_permittivity_tensor": [[14.9, 0, 0], [0, 14.9, 0], [0, 0, 15.6]], "electronic_permittivity_tensor": [[6.51, 0, 0], [0, 6.51, 0], [0, 0, 6.45]], "born_charges_e": [{"site": "Ag", "mean": 0.54, "tensor": [[0.48, -0.01, 0], [0.01, 0.48, 0], [0, 0, 0.65]]}, {"site": "La", "mean": 4.2, "tensor": [[3.57, -0.15, -0.38], [-0.08, 4.85, -0.59], [-0.27, -0.18, 4.17]]}, {"site": "Si", "mean": 2.95, "tensor": [[2.73, 0.2, 0], [-0.2, 2.73, 0], [0, 0, 3.39]]}, {"site": "S1", "mean": -2.13, "tensor": [[-1.83, -0.03, 0], [0.03, -1.83, 0], [0, 0, -2.75]]}, {"site": "S2", "mean": -2.44, "tensor": [[-2.76, -0.21, -0.06], [-0.29, -1.68, 0.1], [0.05, 0.11, -2.87]]}, {"site": "S3", "mean": -2.21, "tensor": [[-2.64, 0.13, 0], [0.26, -2.27, 0.29], [-0.11, 0.21, -1.73]]}], "infrared_active_frequencies_cm-1": [35, 55, 74, 89, 114, 128, 135, 151, 164, 165, 184, 189, 201, 217, 229, 273, 275, 292, 302, 392, 489, 542], "permittivity_that_each_adds": [0.11, 0.11, 0.06, 0.15, 0.08, 0.26, 2.81, 0.05, 1.39, 0.12, 0.42, 0.89, 0.96, 0.01, 0.58, 0.05, 0.16, 0.07, 0.01, 0.0, 0.27, 0.13], "other_optical_frequencies_cm-1": [78, 87, 89, 93, 93, 108, 120, 125, 139, 155, 166, 192, 205, 216, 217, 224, 236, 263, 272, 290, 299, 391, 506, 546], "highest_polar_longitudinal_frequency_cm-1": 560}, "ground_state": {"method": "r²SCAN", "program": "dft", "energy_above_hull_meV_per_atom": 0, "magnetic_order": "none"}, "notes_on_the_results": {"notes": ["The k-mesh may be coarse for the vibrations. It wasn't refined further, since a small error in their forces would change the static permittivity by under 4%.", "Of the 8.67 that the ions add to the mean permittivity, 2.81 comes from the vibration at 135 cm⁻¹ (kinetic energy 45% S, 41% La and 12% Si), 1.39 from that at 164 cm⁻¹ (77% S and 21% La) and 0.96 from that at 201 cm⁻¹ (94% S). The lowest vibration that adds 0.1 or more is at 35 cm⁻¹ (84% Ag and 12% La), and adds 0.11. The polar vibrations' mean frequency, weighted by what each adds and taken over inverse squares, is 137 cm⁻¹.", "The lowest optical vibration's kinetic energy is 84% Ag and 12% La, and the highest one's 63% Si and 37% S."], "on_the_method": {"known_error": "In our tests against measurements, in r²SCAN, electronic permittivities over 5, in transition metals' compounds, were typically 16% too high (12 crystals), and static ones under 20 in those compounds were 13% off (10, mostly measured at room temperature)."}}, "run_times": {"this_property": ["r²SCAN DFPT Γ-point phonons, permittivity and Born charges with their ground state (24 atoms, 45 k-points, further k-points of its own for the field's response): 2.6 min on 16 vCPUs (AMD EPYC)."]}}